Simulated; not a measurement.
{"formula": "Sr5Ca7", "space_group": "Pmm2", "property": "Bader charges", "method": {"name": "r²SCAN, with Bader's analysis of the density", "program": "our DFT code", "known_error": "In our tests on over 100 crystals, our DFT code's and VASP's mean charges of an element differed by 0.01 e in the median, and by about 0.3 e at most, in perchlorates, where our DFT code's match a calculation with all the electrons."}, "notes": ["Sites are numbered by element in the order of the structure's list, and are given only where an element's atoms differ by 0.05 e or more.", "A Bader charge is not an oxidation state: in a salt it's usually smaller, and in an alloy it also counts how the atoms share the space.", "Our own script averages the atoms' charges, and gives any maximum of the density on a bond between two like atoms of a non-metal or metalloid to those atoms.", "Electrons between the atoms, as in an electride, count as an atom's unless the density has a maximum there."], "caution": "The crystal's structure or ground state is in some doubt; see the notes after the results.", "structure": {"cell": {"a": 4.106, "b": 12.353, "c": 11.484}, "sites": [["Sr", "1a", 0, 0, 0], ["Sr", "2g", 0, 0.3385, 0.4795], ["Sr", "2h", 0.5, 0.1675, 0.7342], ["Ca", "1a", 0, 0, 0.4689], ["Ca", "1d", 0.5, 0.5, 0.2207], ["Ca", "1d", 0.5, 0.5, 0.75], ["Ca", "2g", 0, 0.3361, 0.9908], ["Ca", "2h", 0.5, 0.1715, 0.2359]], "relaxed_in": "r²SCAN", "starting_structure": "a calculated one from the Alexandria database"}, "values": {"mean_charges_e": {"Sr": 0.57, "Ca": -0.36}, "charges_of_unlike_sites_e": {"Sr1": 0.39, "Sr2": 0.68, "Sr3": 0.55, "Ca1": -0.33, "Ca2": -0.34, "Ca3": -0.42, "Ca4": -0.1, "Ca5": -0.6}, "mean_basin_volumes_Å3": {"Sr": 40.0, "Ca": 53.7}, "electrons_outside_the_atoms_per_formula_unit": 0.35}, "ground_state": {"method": "r²SCAN", "program": "our DFT code", "energy_above_hull_meV_per_atom": 30, "magnetic_order": "none", "kind_of_order_is_decided_in_this_method": false}, "notes_on_the_results": {"notes": ["The density has maxima away from the nuclei, whose 0.35 electrons per formula unit belong to no atom.", "The remaining notes are on the crystal's structure and ground state.", "A rougher run with a net moment of 2 μB held in the primitive cell lay 19.5 meV per atom lower, so a state with moments probably lies lower."]}, "run_times": {"this_property": ["Our DFT code, r²SCAN single point with Bader charges (12 atoms, 162 k-points): 18 s on 16 vCPUs (AMD EPYC)."]}}